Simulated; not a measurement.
{"material": "amorphous Ga₀.₆Nb₀.₄O₁.₉ on Si", "family": "amorphous insulators on silicon, germanium and other cubic channels", "design": {"channel": "Si", "host": "Ga", "guest": "Nb", "share": 0.4, "nitrogen": 0}, "what": "one periodic stack of amorphous Ga₀.₆Nb₀.₄O₁.₉ and Si(001), with two interfaces", "formula": "Ga25Nb17O96Si88", "method": "A stack is periodic, with two abrupt interfaces on Si(001), and has no native oxide, interlayer, hydrogen or fixed charge. The insulator has just enough extra anions to take the electrons of the faces' cut bonds. The insulator was melted and quenched between the faces by the learned potential PET-MAD, with every mass set to 25 u, under restraints that keep the channel whole, its back bonds free of anions, the anions apart and the film unpolarised. Then r²SCAN relaxed it for up to about eight steps at one k-point, with the channel's inner planes held, and lined up the two sides by the potentials at their atoms. The insulator's edges are medians over 6 cells of the glass alone, which PET-MAD quenched and r²SCAN relaxed. They are from PBE0 with 1/ε∞ of exact exchange, in one snapshot of PET-MAD's zero-point and 300 K vibrations. The channel's edges are HSE06's at r²SCAN's lattice, with the valence edge raised as spin–orbit coupling raises r²SCAN's. The code is our DFT code, but for the channel's lattice and spin–orbit shift and the glass's ε∞, which are VASP's.", "check_against_measurements": {"summary": "This method failed its check, against internal photoemission from one group on 12 channels and photoemission from seven groups on silicon. Between channels, a change in the insulator's conduction edge over the channel's valence edge was 0.68 eV off (root mean square), where 0.5 was allowed and predicting no change gives 0.70. A change of insulator was 0.69 eV off for electrons, against 0.64, and 0.87 for holes, against 0.92. Without silica, both were about twice as far off as predicting no change. Against internal photoemission, the conduction edges of insulators other than silica lay 0.5 eV too low on silicon, on average, and 0.5 eV too high on germanium. Barriers for holes were 0.7 eV too high on average, and Al₂O₃'s and HfO₂'s on silicon 0.9 to 2.3 eV too high. Nine of the alloy channels weren't compared, SiGe among them. The channel's gap, which the barrier for electrons subtracts, is unchecked, as are the density, the permittivity and the bonds.", "properties": {}}, "caveats": ["The potential feels no long-range field, and it sets where the ions near the interface end up, and so the interface's dipole. Melting eight pairs again in r²SCAN moved their mean barriers by up to 0.7 eV, and the standard errors leave that out.", "A stack has a gap if r²SCAN gives it over 0.3 eV at its one k-point. The others are averaged in, and the mean is unsound if they are the majority.", "By our own rule, a cell is partly crystallised if its cations' strongest Bragg peak is over half a perfect crystal's. Glassy ones have 0.15 to 0.4 of it, and some lie between.", "The hybrid's gaps of these glasses can miss those of real films by about 2 eV either way. Silica's is 9.9 eV against a measured 8.9 (Afanas'ev and Stesmans, 2000)."], "this_stack": {"electron_barrier_ev": null, "hole_barrier_ev": null, "r2scan_gap_at_one_k_point_ev": 0.198}, "mean_of_all_stacks": {"electron_barrier_ev": null, "hole_barrier_ev": null, "percent_with_a_gap": 30.0}, "partly_crystallised": false, "strongest_bragg_peak_of_the_cations": 0.208, "mean_atom_of_the_channel_faces": {"bonds_to_insulator_anions": 2.062, "bonds_to_insulator_cations": 0.0, "bonds_along_the_face": 0.0, "share_with_under_four_bonds": 0.0}, "largest_force_left_ev_angstrom": 0.047, "quench_ps": 14.4, "structure_from_learned_potential": {"lattice_angstrom": [[10.88, 0.0, 0.0], [0.0, 10.88, 0.0], [0.0, 0.0, 33.569]], "sites_fractional": [["Si", 0.009, 0.0251, 0.4121], ["Si", 0.2297, 0.2201, 0.4075], ["Si", 0.9901, 0.4755, 0.397], ["Si", 0.2756, 0.7704, 0.4075], ["Si", 0.4861, 0.9766, 0.4066], ["Si", 0.7712, 0.2928, 0.4015], ["Si", 0.5271, 0.5291, 0.4012], ["Si", 0.7463, 0.7216, 0.4043], ["Si", 0.1308, 0.3595, 0.3622], ["Si", 0.3754, 0.118, 0.3666], ["Si", 0.1195, 0.8777, 0.3707], ["Si", 0.3753, 0.6307, 0.3638], ["Si", 0.6251, 0.3827, 0.3606], ["Si", 0.8738, 0.1292, 0.3675], ["Si", 0.6326, 0.8719, 0.3669], ["Si", 0.8783, 0.6202, 0.3607], ["Si", 0.9977, 0.2446, 0.3232], ["Si", 0.247, 0.9967, 0.3258], ["Si", 0.0042, 0.7538, 0.3253], ["Si", 0.2507, 0.4986, 0.3248], ["Si", 0.4967, 0.2475, 0.3251], ["Si", 0.751, 0.0018, 0.326], ["Si", 0.5041, 0.7539, 0.3241], ["Si", 0.7507, 0.5028, 0.3208], ["Si", 0.125, 0.125, 0.2836], ["Si", 0.375, 0.375, 0.2836], ["Si", 0.125, 0.625, 0.2836], ["Si", 0.375, 0.875, 0.2836], ["Si", 0.625, 0.125, 0.2836], ["Si", 0.875, 0.375, 0.2836], ["Si", 0.625, 0.625, 0.2836], ["Si", 0.875, 0.875, 0.2836], ["Si", 0.0, 0.0, 0.2431], ["Si", 0.25, 0.25, 0.2431], ["Si", 0.0, 0.5, 0.2431], ["Si", 0.25, 0.75, 0.2431], ["Si", 0.5, 0.0, 0.2431], ["Si", 0.75, 0.25, 0.2431], ["Si", 0.5, 0.5, 0.2431], ["Si", 0.75, 0.75, 0.2431], ["Si", 0.125, 0.375, 0.2026], ["Si", 0.375, 0.125, 0.2026], ["Si", 0.125, 0.875, 0.2026], ["Si", 0.375, 0.625, 0.2026], ["Si", 0.625, 0.375, 0.2026], ["Si", 0.875, 0.125, 0.2026], ["Si", 0.625, 0.875, 0.2026], ["Si", 0.875, 0.625, 0.2026], ["Si", 0.0, 0.25, 0.162], ["Si", 0.25, 0.0, 0.162], ["Si", 0.0, 0.75, 0.162], ["Si", 0.25, 0.5, 0.162], ["Si", 0.5, 0.25, 0.162], ["Si", 0.75, 0.0, 0.162], ["Si", 0.5, 0.75, 0.162], ["Si", 0.75, 0.5, 0.162], ["Si", 0.125, 0.125, 0.1215], ["Si", 0.375, 0.375, 0.1215], ["Si", 0.125, 0.625, 0.1215], ["Si", 0.375, 0.875, 0.1215], ["Si", 0.625, 0.125, 0.1215], ["Si", 0.875, 0.375, 0.1215], ["Si", 0.625, 0.625, 0.1215], ["Si", 0.875, 0.875, 0.1215], ["Si", 0.994, 0.0062, 0.0804], ["Si", 0.2488, 0.251, 0.0805], ["Si", 0.9979, 0.5046, 0.0798], ["Si", 0.2485, 0.7501, 0.0808], ["Si", 0.4945, 0.0087, 0.0799], ["Si", 0.7509, 0.2459, 0.0805], ["Si", 0.4971, 0.5052, 0.0803], ["Si", 0.7467, 0.75, 0.0796], ["Si", 0.128, 0.3803, 0.041], ["Si", 0.3707, 0.1333, 0.0364], ["Si", 0.117, 0.875, 0.0429], ["Si", 0.3754, 0.6321, 0.0382], ["Si", 0.6373, 0.387, 0.0452], ["Si", 0.8699, 0.1261, 0.0356], ["Si", 0.6174, 0.8802, 0.0413], ["Si", 0.8716, 0.6263, 0.0369], ["Si", 0.9857, 0.277, 1.0], ["Si", 0.2505, 0.9813, 0.0007], ["Si", 0.9736, 0.7813, 0.9992], ["Si", 0.2667, 0.4908, 0.9994], ["Si", 0.4342, 0.2602, 0.9808], ["Si", 0.7506, 0.9789, 0.9967], ["Si", 0.4723, 0.787, 0.9984], ["Si", 0.7684, 0.476, 0.998], ["O", 0.3603, 0.8838, 0.9901], ["O", 0.4567, 0.1402, 0.8162], ["Ga", 0.8448, 0.4987, 0.6217], ["Ga", 0.3234, 0.1619, 0.7828], ["O", 0.7177, 0.9341, 0.6393], ["Ga", 0.0712, 0.9144, 0.9296], ["Nb", 0.2321, 0.8164, 0.5946], ["O", 0.1538, 0.7001, 0.5656], ["O", 0.7031, 0.4999, 0.956], ["Nb", 0.8003, 0.784, 0.6149], ["Nb", 0.813, 0.228, 0.5617], ["Nb", 0.1886, 0.2139, 0.9227], ["O", 0.3435, 0.2014, 0.9471], ["Ga", 0.8559, 0.8643, 0.4813], ["O", 0.5431, 0.039, 0.4456], ["Nb", 0.3635, 0.116, 0.6906], ["Ga", 0.1489, 0.5485, 0.9074], ["O", 0.1976, 0.7658, 0.6463], ["O", 0.8791, 0.3776, 0.9902], ["O", 0.8115, 0.6992, 0.6603], ["O", 0.1813, 0.105, 0.8793], ["O", 0.0083, 0.5754, 0.5065], ["O", 0.9491, 0.2007, 0.8497], ["O", 0.9112, 0.131, 0.6192], ["O", 0.2736, 0.5062, 0.649], ["O", 0.4925, 0.0142, 0.6814], ["Nb", 0.8356, 0.6559, 0.802], ["O", 0.0861, 0.5382, 0.4267], ["O", 0.0266, 0.0823, 0.7608], ["O", 0.7821, 0.0916, 0.7851], ["Ga", 0.0479, 0.7295, 0.7523], ["Nb", 0.8481, 0.1298, 0.8887], ["O", 0.6067, 0.9501, 0.797], ["O", 0.2283, 0.0277, 0.6693], ["O", 0.7006, 0.881, 0.5045], ["O", 0.7686, 0.5554, 0.7231], ["O", 0.8604, 0.8784, 0.9926], ["Ga", 0.7583, 0.9095, 0.7681], ["Nb", 0.6463, 0.5854, 0.6864], ["O", 0.372, 0.2426, 0.6547], ["O", 0.6322, 0.6273, 0.4153], ["O", 0.9695, 0.9575, 0.6841], ["O", 0.6491, 0.2222, 0.5841], ["O", 0.1471, 0.7561, 0.7986], ["O", 0.1583, 0.9578, 0.5755], ["O", 0.1876, 0.2308, 0.8043], ["Ga", 0.2603, 0.8741, 0.7753], ["O", 0.2541, 0.7033, 0.4527], ["O", 0.3715, 0.3532, 0.5777], ["O", 0.5213, 0.6216, 0.8301], ["O", 0.1774, 0.0154, 0.9592], ["O", 0.4655, 0.4961, 0.4459], ["Nb", 0.5855, 0.4578, 0.8324], ["O", 0.0697, 0.1955, 0.6891], ["O", 0.5025, 0.9832, 0.5331], ["O", 0.9575, 0.836, 0.5255], ["O", 0.1219, 0.1228, 0.4216], ["Ga", 0.0581, 0.8106, 0.8421], ["Nb", 0.5682, 0.9078, 0.916], ["O", 0.5666, 0.4099, 0.8851], ["O", 0.5764, 0.7439, 0.6852], ["O", 0.8996, 0.3406, 0.7461], ["O", 0.6411, 0.2685, 0.7396], ["O", 0.8834, 0.3846, 0.416], ["O", 0.229, 0.997, 0.8143], ["O", 0.94, 0.0221, 0.9187], ["Nb", 0.9936, 0.2674, 0.6458], ["O", 0.6895, 0.0649, 0.8709], ["O", 0.8897, 0.6321, 0.5886], ["O", 0.7094, 0.1464, 0.5112], ["O", 0.0341, 0.7721, 0.9555], ["O", 0.2937, 0.2744, 0.4472], ["Nb", 0.7966, 0.2099, 0.7403], ["Nb", 0.5397, 0.8221, 0.5444], ["O", 0.9904, 0.9647, 0.8354], ["O", 0.2825, 0.0454, 0.7424], ["O", 0.7878, 0.2602, 0.9159], ["Ga", 0.6173, 0.9043, 0.6851], ["O", 0.3821, 0.3982, 0.9887], ["O", 0.5725, 0.2634, 0.9651], ["O", 0.9346, 0.88, 0.6038], ["O", 0.6896, 0.7471, 0.7875], ["O", 0.3863, 0.2418, 0.7357], ["O", 0.0505, 0.2367, 0.9582], ["Ga", 0.3834, 0.3709, 0.4781], ["O", 0.8991, 0.8081, 0.767], ["O", 0.9622, 0.5788, 0.7722], ["O", 0.7917, 0.3585, 0.5255], ["O", 0.3821, 0.8719, 0.419], ["O", 0.94, 0.9807, 0.4517], ["O", 0.6837, 0.9948, 0.953], ["O", 0.9183, 0.7129, 0.8458], ["Ga", 0.6786, 0.2983, 0.4902], ["O", 0.13, 0.3011, 0.6168], ["O", 0.287, 0.5037, 0.4963], ["Ga", 0.6169, 0.0235, 0.4931], ["Nb", 0.1014, 0.0186, 0.7105], ["O", 0.8262, 0.7512, 0.443], ["Ga", 0.838, 0.0352, 0.6605], ["O", 0.4769, 0.4056, 0.7933], ["Ga", 0.3903, 0.6263, 0.4755], ["O", 0.4021, 0.8051, 0.58], ["O", 0.5143, 0.3209, 0.5093], ["Ga", 0.9305, 0.4954, 0.7214], ["O", 0.6607, 0.764, 0.5797], ["Ga", 0.9934, 0.6776, 0.5468], ["Ga", 0.1752, 0.6154, 0.6688], ["O", 0.149, 0.8554, 0.7305], ["Ga", 0.4995, 0.3647, 0.7413], ["O", 0.8826, 0.3513, 0.5973], ["Ga", 0.2895, 0.359, 0.6249], ["O", 0.533, 0.7781, 0.9536], ["O", 0.4239, 0.9873, 0.904], ["O", 0.5189, 0.4894, 0.7067], ["O", 0.9279, 0.1106, 0.5429], ["O", 0.4116, 0.7997, 0.7681], ["Nb", 0.5137, 0.7903, 0.8129], ["O", 0.1923, 0.3608, 0.9005], ["O", 0.6842, 0.5067, 0.6377], ["O", 0.3887, 0.8445, 0.8443], ["O", 0.731, 0.9735, 0.718], ["O", 0.6702, 0.2815, 0.8235], ["O", 0.617, 0.8273, 0.8729], ["Nb", 0.0673, 0.11, 0.8158], ["Ga", 0.6532, 0.3619, 0.929], ["Ga", 0.9946, 0.9701, 0.5609], ["O", 0.4941, 0.7107, 0.5053], ["O", 0.1566, 0.855, 0.8859], ["O", 0.8211, 0.1867, 0.6856], ["Ga", 0.1381, 0.569, 0.4758], ["O", 0.6778, 0.277, 0.4383], ["O", 0.9425, 0.4375, 0.6658], ["O", 0.7451, 0.5164, 0.819], ["Nb", 0.6249, 0.12, 0.8203], ["Ga", 0.5108, 0.2873, 0.5654], ["O", 0.1998, 0.5486, 0.962], ["O", 0.0657, 0.6127, 0.7089], ["Ga", 0.2864, 0.9616, 0.8683]]}, "structure_after_r2scan": {"lattice_angstrom": [[10.88, 0.0, 0.0], [0.0, 10.88, 0.0], [0.0, 0.0, 33.569]], "sites_fractional": [["Si", 0.0081, 0.0206, 0.412], ["Si", 0.227, 0.2159, 0.4071], ["Si", 0.9891, 0.4728, 0.3969], ["Si", 0.2766, 0.7693, 0.4071], ["Si", 0.4853, 0.9747, 0.4058], ["Si", 0.7711, 0.2911, 0.4016], ["Si", 0.527, 0.528, 0.4004], ["Si", 0.7449, 0.7188, 0.4041], ["Si", 0.1298, 0.3574, 0.3625], ["Si", 0.3741, 0.1162, 0.3666], ["Si", 0.1187, 0.8745, 0.3711], ["Si", 0.3745, 0.6288, 0.3637], ["Si", 0.6248, 0.38, 0.3608], ["Si", 0.8727, 0.1264, 0.3682], ["Si", 0.6326, 0.8704, 0.3672], ["Si", 0.8776, 0.6182, 0.361], ["Si", 0.9964, 0.2429, 0.3233], ["Si", 0.2456, 0.9951, 0.3258], ["Si", 0.0028, 0.7521, 0.3251], ["Si", 0.2492, 0.4967, 0.3246], ["Si", 0.4955, 0.2462, 0.3248], ["Si", 0.7504, 0.0007, 0.3258], ["Si", 0.5037, 0.753, 0.324], ["Si", 0.7496, 0.5015, 0.3209], ["Si", 0.125, 0.125, 0.2836], ["Si", 0.375, 0.375, 0.2836], ["Si", 0.125, 0.625, 0.2836], ["Si", 0.375, 0.875, 0.2836], ["Si", 0.625, 0.125, 0.2836], ["Si", 0.875, 0.375, 0.2836], ["Si", 0.625, 0.625, 0.2836], ["Si", 0.875, 0.875, 0.2836], ["Si", 0.0, 0.0, 0.2431], ["Si", 0.25, 0.25, 0.2431], ["Si", 0.0, 0.5, 0.2431], ["Si", 0.25, 0.75, 0.2431], ["Si", 0.5, 0.0, 0.2431], ["Si", 0.75, 0.25, 0.2431], ["Si", 0.5, 0.5, 0.2431], ["Si", 0.75, 0.75, 0.2431], ["Si", 0.125, 0.375, 0.2026], ["Si", 0.375, 0.125, 0.2026], ["Si", 0.125, 0.875, 0.2026], ["Si", 0.375, 0.625, 0.2026], ["Si", 0.625, 0.375, 0.2026], ["Si", 0.875, 0.125, 0.2026], ["Si", 0.625, 0.875, 0.2026], ["Si", 0.875, 0.625, 0.2026], ["Si", 0.0, 0.25, 0.162], ["Si", 0.25, 0.0, 0.162], ["Si", 0.0, 0.75, 0.162], ["Si", 0.25, 0.5, 0.162], ["Si", 0.5, 0.25, 0.162], ["Si", 0.75, 0.0, 0.162], ["Si", 0.5, 0.75, 0.162], ["Si", 0.75, 0.5, 0.162], ["Si", 0.125, 0.125, 0.1215], ["Si", 0.375, 0.375, 0.1215], ["Si", 0.125, 0.625, 0.1215], ["Si", 0.375, 0.875, 0.1215], ["Si", 0.625, 0.125, 0.1215], ["Si", 0.875, 0.375, 0.1215], ["Si", 0.625, 0.625, 0.1215], ["Si", 0.875, 0.875, 0.1215], ["Si", 0.9946, 0.0067, 0.0809], ["Si", 0.2501, 0.2498, 0.0811], ["Si", 0.0003, 0.5021, 0.0804], ["Si", 0.2498, 0.7498, 0.0815], ["Si", 0.4978, 0.0057, 0.0808], ["Si", 0.7517, 0.2432, 0.08], ["Si", 0.4958, 0.5048, 0.08], ["Si", 0.7494, 0.7487, 0.0802], ["Si", 0.1313, 0.3795, 0.0416], ["Si", 0.3744, 0.1304, 0.0387], ["Si", 0.1212, 0.8775, 0.0444], ["Si", 0.3759, 0.6332, 0.0384], ["Si", 0.6457, 0.3935, 0.0457], ["Si", 0.8746, 0.1269, 0.0351], ["Si", 0.6226, 0.8794, 0.0421], ["Si", 0.8776, 0.6276, 0.0383], ["Si", 0.9931, 0.2767, 0.0004], ["Si", 0.2598, 0.98, 0.0035], ["Si", 0.9816, 0.7804, 0.0019], ["Si", 0.2711, 0.4875, 0.0005], ["Si", 0.4414, 0.2588, 0.9858], ["Si", 0.7599, 0.9758, 0.9987], ["Si", 0.4784, 0.7855, 0.0006], ["Si", 0.7799, 0.4793, 0.9984], ["O", 0.3667, 0.8813, 0.991], ["O", 0.4814, 0.1395, 0.819], ["Ga", 0.8485, 0.4858, 0.6247], ["Ga", 0.3447, 0.1534, 0.7865], ["O", 0.7324, 0.9276, 0.6429], ["Ga", 0.0906, 0.9059, 0.9334], ["Nb", 0.2324, 0.8105, 0.5936], ["O", 0.1493, 0.6925, 0.567], ["O", 0.7101, 0.4964, 0.9563], ["Nb", 0.8036, 0.7783, 0.617], ["Nb", 0.7983, 0.23, 0.5632], ["Nb", 0.2008, 0.2095, 0.9246], ["O", 0.357, 0.2107, 0.9487], ["Ga", 0.8545, 0.8597, 0.4813], ["O", 0.5407, 0.0396, 0.4451], ["Nb", 0.3784, 0.1157, 0.6937], ["Ga", 0.1717, 0.544, 0.9044], ["O", 0.2065, 0.7656, 0.6464], ["O", 0.8914, 0.3825, 0.9902], ["O", 0.8112, 0.6881, 0.6615], ["O", 0.1972, 0.0913, 0.8831], ["O", 0.0072, 0.5708, 0.5073], ["O", 0.9656, 0.1846, 0.8564], ["O", 0.92, 0.1115, 0.6361], ["O", 0.2592, 0.498, 0.6513], ["O", 0.5121, 0.019, 0.6837], ["Nb", 0.8572, 0.6477, 0.8083], ["O", 0.0831, 0.5371, 0.4272], ["O", 0.06, 0.0675, 0.7697], ["O", 0.7886, 0.0746, 0.7833], ["Ga", 0.0643, 0.7278, 0.7563], ["Nb", 0.8638, 0.1211, 0.8963], ["O", 0.6206, 0.939, 0.8024], ["O", 0.2448, 0.0245, 0.6746], ["O", 0.6974, 0.8762, 0.5039], ["O", 0.7712, 0.5596, 0.7258], ["O", 0.8654, 0.8717, 0.9928], ["Ga", 0.7716, 0.8963, 0.771], ["Nb", 0.6488, 0.5803, 0.6876], ["O", 0.3759, 0.2434, 0.6579], ["O", 0.6304, 0.6256, 0.4161], ["O", 0.9899, 0.9417, 0.6942], ["O", 0.6358, 0.2297, 0.5856], ["O", 0.1684, 0.7428, 0.8029], ["O", 0.1579, 0.9522, 0.5748], ["O", 0.2122, 0.2178, 0.8109], ["Ga", 0.2823, 0.8614, 0.7803], ["O", 0.2538, 0.7023, 0.4525], ["O", 0.3594, 0.3522, 0.5797], ["O", 0.5483, 0.6015, 0.8381], ["O", 0.1905, 0.0161, 0.9615], ["O", 0.4629, 0.4924, 0.4449], ["Nb", 0.6114, 0.4384, 0.8339], ["O", 0.0851, 0.1876, 0.6981], ["O", 0.4968, 0.973, 0.5319], ["O", 0.9475, 0.8296, 0.5279], ["O", 0.1194, 0.1196, 0.422], ["Ga", 0.0868, 0.7888, 0.8486], ["Nb", 0.5844, 0.9007, 0.9191], ["O", 0.5952, 0.369, 0.8843], ["O", 0.5697, 0.7328, 0.6795], ["O", 0.9178, 0.3533, 0.7514], ["O", 0.6549, 0.2993, 0.7321], ["O", 0.8825, 0.383, 0.4165], ["O", 0.2649, 0.9843, 0.8198], ["O", 0.9551, 0.0072, 0.9232], ["Nb", 0.9976, 0.2505, 0.655], ["O", 0.7096, 0.0659, 0.8737], ["O", 0.8876, 0.6181, 0.5905], ["O", 0.6984, 0.1424, 0.5132], ["O", 0.0484, 0.7651, 0.9592], ["O", 0.2895, 0.2685, 0.4476], ["Nb", 0.7967, 0.2374, 0.7524], ["Nb", 0.5422, 0.8151, 0.5438], ["O", 0.026, 0.946, 0.8398], ["O", 0.3071, 0.0374, 0.7465], ["O", 0.8043, 0.2495, 0.9247], ["Ga", 0.6162, 0.8897, 0.6838], ["O", 0.3923, 0.3966, 0.9952], ["O", 0.5846, 0.2667, 0.9737], ["O", 0.9472, 0.8609, 0.6069], ["O", 0.7092, 0.7377, 0.796], ["O", 0.3992, 0.2395, 0.7393], ["O", 0.0597, 0.2335, 0.9589], ["Ga", 0.3782, 0.3701, 0.4764], ["O", 0.9156, 0.801, 0.7733], ["O", 0.9784, 0.5771, 0.7756], ["O", 0.7851, 0.3557, 0.5261], ["O", 0.3833, 0.8694, 0.4196], ["O", 0.9413, 0.9768, 0.4528], ["O", 0.6969, 0.994, 0.9539], ["O", 0.9404, 0.701, 0.8523], ["Ga", 0.6714, 0.2929, 0.4906], ["O", 0.1275, 0.2813, 0.6225], ["O", 0.2846, 0.5022, 0.4958], ["Ga", 0.6116, 0.0178, 0.4925], ["Nb", 0.1207, 0.0147, 0.7177], ["O", 0.8247, 0.7471, 0.4431], ["Ga", 0.8437, 0.0121, 0.6775], ["O", 0.4969, 0.3999, 0.7956], ["Ga", 0.3895, 0.6234, 0.4748], ["O", 0.4008, 0.7976, 0.5787], ["O", 0.5078, 0.3234, 0.5097], ["Ga", 0.9345, 0.5021, 0.7233], ["O", 0.6654, 0.768, 0.5806], ["Ga", 0.988, 0.6694, 0.5484], ["Ga", 0.1737, 0.6193, 0.6696], ["O", 0.1748, 0.846, 0.7359], ["Ga", 0.505, 0.3695, 0.7421], ["O", 0.8765, 0.3321, 0.602], ["Ga", 0.2824, 0.3514, 0.6278], ["O", 0.5419, 0.7731, 0.9558], ["O", 0.4462, 0.9902, 0.9066], ["O", 0.5129, 0.5003, 0.7095], ["O", 0.9106, 0.1014, 0.554], ["O", 0.434, 0.7861, 0.7781], ["Nb", 0.5357, 0.771, 0.8228], ["O", 0.1976, 0.3489, 0.8985], ["O", 0.687, 0.4927, 0.6411], ["O", 0.4123, 0.8172, 0.8562], ["O", 0.7398, 0.9241, 0.7185], ["O", 0.7045, 0.2671, 0.8105], ["O", 0.6453, 0.8228, 0.8765], ["Nb", 0.0947, 0.0971, 0.8249], ["Ga", 0.6669, 0.3497, 0.9335], ["Ga", 0.9909, 0.9598, 0.564], ["O", 0.4963, 0.6984, 0.5063], ["O", 0.1827, 0.842, 0.892], ["O", 0.8374, 0.1599, 0.705], ["Ga", 0.1357, 0.5683, 0.4758], ["O", 0.6789, 0.2736, 0.439], ["O", 0.9412, 0.4279, 0.6699], ["O", 0.7699, 0.502, 0.8232], ["Nb", 0.6454, 0.1034, 0.822], ["Ga", 0.4991, 0.2928, 0.5651], ["O", 0.2123, 0.5279, 0.9594], ["O", 0.0651, 0.6198, 0.7099], ["Ga", 0.3102, 0.9478, 0.8735]]}, "definitions": "The barrier for holes is the channel's valence edge less the insulator's, and that for electrons is the insulator's conduction edge less the channel's. By our own rule, the glass's valence edge passes over one filled level for every 20 anions, which in oxides usually puts it 0.2 to 0.7 eV under the highest, and with nitrogen can put it further. Its conduction edge passes over up to as many empty levels that are spread over fewer than ten atoms.", "notes_on_the_results": {"why_null": "Most of this design's stacks have no gap, so charge can cross their interfaces and pin the line-up. The mean barriers are left null, as are those of each stack with no gap."}, "run_times": ["r²SCAN and HSE06 on the channel's crystal in our DFT code (8 atoms): 26 s on 16 vCPUs (Intel Xeon).", "melt, quench and vibrations of the glass with PET-MAD, 6 runs (110 atoms): 2,118 to 2,703 s each on 4 vCPUs (AMD EPYC).", "r²SCAN relaxation of the glass in our DFT code, 6 runs (110 atoms): 186 to 774 s each on 16 vCPUs (AMD EPYC, Intel Xeon).", "levels of the glass in our DFT code, once with HSE06 and twice with dielectric-dependent PBE0, 6 runs (110 atoms): 382 to 676 s each on 16 vCPUs (AMD EPYC, Intel Xeon).", "melt and quench of the insulator on the channel with PET-MAD, 10 runs (226 atoms): 1,170 to 1,591 s each on 16 vCPUs (AMD EPYC).", "r²SCAN relaxation of the stack in our DFT code, 10 runs (226 atoms): 183 to 488 s each on 16 vCPUs (AMD EPYC, Intel Xeon)."]}